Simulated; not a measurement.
{"formula": "Ca3RhN3", "space_group": "P6_3/m", "property": "electric field gradients and quadrupole couplings", "method": {"name": "r²SCAN", "program": "dft", "known_error": "In our tests on 74 crystals, 83 quadrupole couplings of various elements lay typically 10% from the measured ones, and within 25% four times in five, though small ones can be far off."}, "notes": ["The gradients are for atoms at rest. Vzz is the tensor's principal value of largest size. A coupling is the size of eQVzz/h, for the isotope's tabulated quadrupole moment Q (Stone, IAEA, INDC(NDS)-0833, 2021)."], "caution": "Some of these results are doubtful; see the notes after them.", "structure": {"cell": {"a": 7.286, "c": 4.945}, "sites": [["Ca", "6h", 0.3617, 0.0962, 0.25], ["Rh", "2c", "1/3", "2/3", 0.25], ["N", "6h", 0.1006, 0.7153, 0.25]], "relaxed_in": "r²SCAN", "starting_structure": "a calculated one from the Materials Project"}, "values": {"sites": {"Ca": {"Vzz_1e21_V_per_m2": 5.62, "asymmetry": 0.61, "isotope": "43Ca", "quadrupole_coupling_size_MHz": 5.55, "highest_NQR_line_MHz": 1.14}, "Rh": {"Vzz_1e21_V_per_m2": -17.9, "asymmetry": 0.0}, "N": {"Vzz_1e21_V_per_m2": -5.25, "asymmetry": 0.34, "Vzz_axis": "along c", "isotope": "14N", "quadrupole_coupling_size_MHz": 2.59, "highest_NQR_line_MHz": 2.16}}}, "ground_state": {"method": "r²SCAN", "program": "dft", "energy_above_hull_meV_per_atom": 53, "magnetic_order": "none"}, "notes_on_the_results": {"notes": ["By Löwdin's projections, N's p orbital along the axis of Vzz holds 1.56 electrons, and the two across it 1.33 each on average. These counts move charge from anions to cations, so they compare only between sites with like neighbours, and to about 0.03 electron. In our tests such counts followed large changes of a gradient, but not always those of about 10%.", "At Ca and Rh, a coarser mesh of k-points may change the gradient by up to a quarter, or by 0.04 × 10²¹ V/m² where it is small.", "The remaining notes are on the crystal's structure and ground state.", "Another structure of this formula, one from OQMD in space group Cmcm, lies 42 meV per atom below the crystal."]}, "run_times": {"this_property": ["r²SCAN single point with electric field gradients, 2 runs (14 atoms): 6 s (975 k-points) and 9 s (490 k-points) on 16 vCPUs (AMD EPYC).", "r²SCAN single point (14 atoms, 490 k-points): 9 s on 16 vCPUs (AMD EPYC).", "Together these used 6.4 vCPU-minutes."]}}